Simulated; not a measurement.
{"formula": "Mg2Mo3O8", "space_group": "P6_3mc", "property": "vacancy", "of": {"defect": "Mo vacancy", "charge": 0}, "method": {"name": "r²SCAN+U (U = 2.7 eV on Mo) supercell, relaxed in a fixed cell", "program": "dft", "known_error": ""}, "notes": ["Only the neutral defect was calculated, though in a crystal with a gap a charged one may cost less.", "The remaining notes are on the crystal's structure and ground state.", "A U works against bonds between atoms of Mo or W, and favours moments in their place. There are such bonds in this crystal, whose energy above the hull may therefore be much too high, unless the competing phases have them too.", "In our tests on oxides, the gap in r²SCAN with a U missed measured ones by 0.5 eV on average, and was about as often too wide as too narrow."], "values": {"formation_energy_with_its_atom_put_in_its_element_eV": null, "element_as": null, "change_of_net_moment_muB": null}, "structure": {"cell": {"a": 5.764, "c": 9.91}, "sites": [["Mg", "2b", "1/3", "2/3", 0], ["Mg", "2b", "1/3", "2/3", 0.4347], ["Mo", "6c", 0.1456, 0.8544, 0.6964], ["O", "2a", 0, 0, 0.0532], ["O", "2b", "1/3", "2/3", 0.8021], ["O", "6c", 0.1677, 0.8323, 0.3128], ["O", "6c", 0.4873, 0.5127, 0.5801]], "relaxed_in": "r²SCAN+U (U = 2.7 eV on Mo)", "starting_structure": "a measured one from the Crystallography Open Database"}, "ground_state": {"method": "r²SCAN+U", "program": "dft", "energy_above_hull_meV_per_atom": 68, "magnetic_order": "none"}, "notes_on_the_results": {"notes": ["Its energy isn't settled. It changes the moments of atoms over 5.0 Å away by up to 1.0 μB, so either its own holes or electrons have settled far from it, or the whole supercell has turned magnetic. In a supercell of 78 atoms that repeats every 10.0 Å, the calculation gave 3.02 eV for the vacancy, against Mo's fitted energy. A lone vacancy's energy in this crystal may be very different, so nothing here counts as a value. A learned potential (PET-OMat) gave DFT its first guess. Ten further starting structures for DFT had a new bond or two between the vacancy's anions, or one anion moved into the empty site. Those gave no clearly lower form."]}, "run_times": {"this_property": ["The learned potential PET-OMat, relaxations of a supercell with a vacancy (77 atoms, 1 defect position): 2.0 min on 16 vCPUs (AMD EPYC).", "r²SCAN+U relaxation in a fixed cell, 24 runs (2×2×2 k-mesh): from 44 s (78 atoms, 6 steps) to 3.9 min (77 atoms, spin-polarised, 16 steps) on 16 vCPUs (AMD EPYC), summing to 40 min.", "r²SCAN+U single point, 27 runs (77 atoms, spin-polarised): from 51 s to 2.5 min (both of those: 2×2×2 k-mesh) on 16 vCPUs (AMD EPYC), summing to 45 min.", "r²SCAN+U single point, 2 runs (26 atoms): 12 s (24 k-points) and 20 s (75 k-points) on 4 vCPUs (AMD EPYC).", "Together these used 23 vCPU-hours.", "Its runs, timed or not, include those on the perfect crystal, but not any shared ones behind its element's energy."]}}